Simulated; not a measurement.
{"reaction": "[Rh(H₂O)₆]³⁺ + CH₂N₅⁻ ⇌ [Rh(CH₃N₅)(OH)(H₂O)₄]²⁺ + H₂O", "what": "Binding of CH₂N₅⁻, to give Rh(III) with 1 × 5-aminotetrazolate, at a net charge of +2", "ligand": {"name": "5-aminotetrazolate", "as_a_neutral_molecule": "CH₃N₅", "SMILES_without_its_movable_protons,_and_with_its_donors_numbered": "Nc1[n-:1][n:2][n:3][n:4]1"}, "about": "An equilibrium in water at 25 °C and infinite dilution, of the sort that decides what wet etches, cleans and polishes dissolve and keep in solution. A complex here has one central atom, and is given in its lowest form found, with whatever number of bound waters that has. Ions and ligands are crossed to fill series, so many of these species would really precipitate, polymerise or react further, or form too slowly to be seen, and none of that is considered.", "series": ["Binding of CH₂N₅⁻, to give M(III) with 1 × 5-aminotetrazolate, at a net charge of +2", "Binding of L, with a charge of −1, to give Rh(III) with 1 × L, at a net charge of +2", "Binding of CH₂N₅⁻, to give Rh(III) with n × 5-aminotetrazolate, at a net charge of +3 − n"], "method": {"solvent": "There are two models of the water, both inside a continuum. The fuller one gives each solute 12 explicit outer waters, beyond any that are bound to its centre. The other has no outer waters. The continuum has no hydrogen bonds, and hydrates small or highly charged ions too weakly, so without outer waters a reaction that neutralises charge is often too favourable by many powers of ten.", "structures": "The learned potential OrbMol-v2, with a cheap continuum and corrections from DFT, searched the number of bound waters, the donors, the protons' places, the shape and the conformation. The lowest forms were then relaxed in B3LYP-D4 by PySCF, in C-PCM water with SMD's radii, with def2-SVP on H to F, def2-TZVP on heavier atoms (less the main groups' f functions), and diffuse functions on N, chalcogens and halogens. They were ranked by their free energy in ωB97M-V, the main method, less 8 kJ/mol for each bound water, which is our estimate of its gain from outer waters. The lowest was given outer waters, as were any close second and any likely form with one or two more bound waters, which may last only among outer ones. The lowest of those was then taken, by that method and the potential's vibrations, or by DFT's own where those were in doubt. It's used in every method. The model with no outer waters uses the form from which that cluster was begun, which needn't be its own lowest. Except under its clusters, a species is described below as it is with no outer waters.", "outer_waters": "The learned potential searched about 250 arrangements of the outer waters on that form, and B3LYP-D4 relaxed the whole of the likeliest cluster in which the solute keeps its protons and ligands. Its vibrations are from one-sided differences of DFT's forces, less the potential's estimate of their anharmonic error. A solute X has the chemical potential of X(H₂O)₁₂, less that of (H₂O)₁₂ at a twelfth of the liquid's concentration. One minimum so stands for the liquid's many arrangements. Bound waters may come off as it relaxes, which leaves more than 12 outer ones, and those further ones are subtracted at water's own chemical potential. The solute's conformation isn't searched again among the waters, so it may keep an inner hydrogen bond that they would really open. A free ligand, or an ion with only water's ligands, usually has the mean of two or three independent searches. Any CCSD(T) value with outer waters is ωB97M-V's, plus what CCSD(T) changes in the reaction without them, in which each proton is for this counted as H₃O⁺ less H₂O. There is none if a species has another form among the waters.", "free_energies": "All methods share the terms for nuclear motion: a rigid rotor with B3LYP-D4's unscaled harmonic vibrations, from differences of its forces, with Grimme's free-rotor entropy for modes under about 100 cm⁻¹. Small imaginary wavenumbers, which waters' nearly free turns often give, count as real. The terms include the spin's multiplicity and the symmetry number, which for a complex and its clusters is that of its donors on the nearest ideal polyhedron, halved if it's chiral and its ligand isn't. A linear complex has the whole molecule's, if that is larger. Other forms, conformers and orbital degeneracy aren't counted. Solutes are at 1 mol/L, and water is the pure liquid.", "energies": "Final energies are single points by PySCF, in the def2-TZVPD basis with density fitting, in SMD's continuum of water at 25 °C, with SMD18's radii for Br and I and at least 2 Å for each metal. Elements past Kr have def2's scalar-relativistic core potentials, and there is no other relativity, no spin–orbit coupling and no counterpoise correction. The second continuum is C-PCM, with 1.2 times the van der Waals radii (1.32 Å for H, and at least 2.4 Å for metals) and no surface tensions. The values in a vacuum are on the same structures. There most ions with two or more negative charges don't bind their last electrons, which only the basis holds in. CCSD(T) is a composite estimate of its basis limit in a vacuum, with ωB97M-V's solvation energy added: Hartree–Fock in quadruple zeta, MP2's correlation extrapolated from triple and quadruple zeta (both by PySCF), and Psi4's DLPNO-CCSD(T) less its local MP2 in triple zeta, with its normal cut-offs, but for a tight one on pairs and looser ones on triples. The bases are jun-cc-pV(n+d)Z for H, B to F and Al to Cl, cc-pwCVnZ for the d block, and aug-cc-pwCVnZ less its highest diffuse shell for the heavier p block, with core potentials from Cu on. The d block's outer cores and the heavier p block's d shells are correlated, and other cores are frozen. On 14 small reactions of ours, the local approximation was 0.014 eV (0.6% of their mean size) from canonical CCSD(T) on average, and at most 0.04 eV (3%), and bound every complex a little too weakly.", "water": "With outer waters, a water molecule's chemical potential is the step from (H₂O)₁₂ to (H₂O)₁₃, by the means of about 16 searches of each. Without them, it's that of one molecule in the continuum, at 55.34 mol/L.", "properties": "Charges, spins and Wiberg's bond orders are of ωB97M-V's orbitals in SMD, in intrinsic atomic orbitals that are built on the free atoms' Hartree–Fock orbitals. The frontier levels are that calculation's too, where the lowest empty one is often a diffuse state, and the dipole is about the centre of mass.", "tests": "Of 464 species that were searched again with twice the starts, 13 came out over 14 kJ/mol lower with outer waters, which is 2.5 powers of ten in a constant, and 13 as much higher. The largest fall was 25 kJ/mol. Of 925 searches of outer waters on ions that had several, 1 ended over 25 kJ/mol above their middle one, or the lower of two. Such a stray is left out, but wouldn't be noticed in a complex with a ligand, which nearly always has only one. In 189 reactions with no outer waters, ωB97M-V/def2-QZVPPD was 2.9 kJ/mol from the main method on average (4.2% of their free energies' mean size). In 189 reactions with no outer waters, ωB97M-V by Psi4 was 0.9 kJ/mol from the main method on average (1.3% of their free energies' mean size).", "runs": "The runs below include those on rival forms, whose warnings needn't apply to the forms that are used."}, "results": [{"model": "with 12 outer waters", "equation": "[Rh(H₂O)₆]³⁺ + CH₂N₅⁻ ⇌ [Rh(CH₃N₅)(OH)(H₂O)₄]²⁺ + H₂O", "known_error": "Against 553 binding constants that were measured, or follow from measured constants, ωB97M-V's values with 12 outer waters were 2.5 powers of ten off on average (50% of their mean size), with a mean error of +1.8. The other methods' average misses were: PBE0-D3(BJ) 3.3, r²SCAN-D4 2.9, CCSD(T) 2.5 (on 131). Between like-charged cases that differ only in the ion or the ligand, the 2741 changes were off by 67% of their measured mean size, and 92% of the 1754 of a power of ten or more had the right sign. Within one oxidation state, the 2708 changes were off by 67% of their measured mean size, and 92% of the 1736 of a power of ten or more had the right sign. The check of ωB97M-V, whose marks were 2 powers of ten, 50% and 85%, was missed. For the 270 with a ligand that we class, like this one, as binding by one donor, the mean error was +0.3, with a standard deviation of 1.9. For the 51 with this case's charges, the mean error was +0.3, with a standard deviation of 2.1. Too few have this ion or this ligand to give an error for those.", "scatter": "Independent searches of one solute's outer waters scatter by about 6 kJ/mol, which here is a standard deviation of about 1.3 in the value.", "log₁₀ K of binding": {"ωB97M-V": 11.7, "PBE0-D3(BJ)": 12.3, "r²SCAN-D4": 12.7, "CCSD(T)": 12.5}, "agreement": "The 4 methods agree in sign, and span 1.0, or 9% of ωB97M-V's value. They share the structures and the model of the water, whose errors aren't in that spread."}, {"model": "with no outer waters", "equation": "[Rh(H₂O)₆]³⁺ + CH₂N₅⁻ ⇌ [Rh(CH₃N₅)(OH)(H₂O)₄]²⁺ + H₂O", "known_error": "Against 553 binding constants that were measured, or follow from measured constants, ωB97M-V's values with no outer waters were 9.3 powers of ten off on average (185% of their mean size), with a mean error of +9.3. The other methods' average misses were: PBE0-D3(BJ) 10.0, r²SCAN-D4 10.1, LC-ωPBE-D3(BJ) 10.4, CCSD(T) 9.1 (on 188). Between like-charged cases that differ only in the ion or the ligand, the 2741 changes were off by 121% of their measured mean size, and 93% of the 1754 of a power of ten or more had the right sign. Within one oxidation state, the 2708 changes were off by 120% of their measured mean size, and 93% of the 1736 of a power of ten or more had the right sign. The check of ωB97M-V, whose marks were 2 powers of ten, 50% and 85%, was missed. For the 270 with a ligand that we class, like this one, as binding by one donor, the mean error was +6.9, with a standard deviation of 5.1. For the 51 with this case's charges, the mean error was +10.5, with a standard deviation of 5.4. Too few have this ion or this ligand to give an error for those.", "log₁₀ K of binding": {"ωB97M-V": 21.5, "PBE0-D3(BJ)": 24.4, "r²SCAN-D4": 24.6, "LC-ωPBE-D3(BJ)": 24.0, "CCSD(T)": 22.3}, "agreement": "The 5 methods agree in sign, and span 3.1, or 14% of ωB97M-V's value. They share the structures and the model of the water, whose errors aren't in that spread.", "in_another_continuum": {"ωB97M-V in C-PCM": 32.3}}], "free_energy's_parts_kJ_per_mol": {"ωB97M-V energy in a vacuum": -1522.7, "ωB97M-V SMD solvation": 1389.4, "B3LYP-D4 nuclear motion, with spin and symmetry": 10.3, "total with no outer waters": -122.9, "ωB97M-V change to the model with outer waters": 56.4, "total with 12 outer waters": -66.5}, "species": [{"species": "[Rh(H₂O)₆]³⁺", "spin": "singlet", "spins_tried": ["singlet"], "coordination_number": 6, "shape": "octahedral", "bonds_to_the_centre": [{"donor": "H₂O", "B3LYP-D4_lengths_Å": [2.039, 2.039, 2.04, 2.04, 2.041, 2.042], "ωB97M-V_bond_orders": [0.37, 0.37, 0.37, 0.37, 0.37, 0.37]}], "ωB97M-V_charges_e": {"Rh": 1.47, "H₂O, on average": 0.26}, "most_positive_proton": {"on": "O", "ωB97M-V_charge_e": 0.458, "B3LYP-D4_bond_length_Å": 0.976}, "ωB97M-V_levels_eV": {"highest filled": -11.937, "lowest empty": -0.807}, "ωB97M-V_dipole_D": 5.54, "ωB97M-V_SMD_solvation_energy_kJ_per_mol": -2022.3, "CCSD_T1_diagnostic": 0.0169, "B3LYP-D4_zero_point_energy_kJ_per_mol": 412.5, "symmetry_number": 24, "searched": {"relaxations by the learned potential": 264, "constitutions ranked by DFT": 4, "forms that DFT began to relax": 5}, "its_clusters_with_outer_waters": [{"hydrogen_bonds_given_to_the_outer_waters": 12, "hydrogen_bonds_taken_from_them": 3, "ωB97M-V_charge_on_them_e": 1.0, "B3LYP-D4_bonds_to_the_centre_Å": {"H₂O": [2.039, 2.041, 2.051, 2.056, 2.058, 2.059]}, "ωB97M-V_chemical_potential_less_that_with_no_outer_waters_kJ_per_mol": -100.4}, {"hydrogen_bonds_given_to_the_outer_waters": 12, "hydrogen_bonds_taken_from_them": 4, "ωB97M-V_charge_on_them_e": 0.99, "B3LYP-D4_bonds_to_the_centre_Å": {"H₂O": [2.039, 2.042, 2.045, 2.051, 2.061, 2.067]}, "ωB97M-V_chemical_potential_less_that_with_no_outer_waters_kJ_per_mol": -102.0}, {"hydrogen_bonds_given_to_the_outer_waters": 12, "hydrogen_bonds_taken_from_them": 3, "ωB97M-V_charge_on_them_e": 1.0, "B3LYP-D4_bonds_to_the_centre_Å": {"H₂O": [2.043, 2.046, 2.048, 2.051, 2.059, 2.06]}, "ωB97M-V_chemical_potential_less_that_with_no_outer_waters_kJ_per_mol": -105.0}]}, {"species": "CH₂N₅⁻", "spin": "singlet", "most_positive_proton": {"on": "N", "ωB97M-V_charge_e": 0.323, "B3LYP-D4_bond_length_Å": 1.018}, "ωB97M-V_most_negative_donor's_charge_e": -0.46, "ωB97M-V_levels_eV": {"highest filled": -8.246, "lowest empty": 1.527}, "ωB97M-V_dipole_D": 6.86, "ωB97M-V_SMD_solvation_energy_kJ_per_mol": -283.6, "CCSD_T1_diagnostic": 0.0136, "B3LYP-D4_zero_point_energy_kJ_per_mol": 131.9, "symmetry_number": 1, "searched": {"relaxations by the learned potential": 176, "constitutions ranked by DFT": 1, "forms that DFT began to relax": 3}, "its_clusters_with_outer_waters": [{"hydrogen_bonds_given_to_the_outer_waters": 1, "hydrogen_bonds_taken_from_them": 5, "ωB97M-V_charge_on_them_e": -0.41, "ωB97M-V_chemical_potential_less_that_with_no_outer_waters_kJ_per_mol": 4.0}, {"hydrogen_bonds_given_to_the_outer_waters": 1, "hydrogen_bonds_taken_from_them": 6, "ωB97M-V_charge_on_them_e": -0.39, "ωB97M-V_chemical_potential_less_that_with_no_outer_waters_kJ_per_mol": 0.6}, {"hydrogen_bonds_given_to_the_outer_waters": 2, "hydrogen_bonds_taken_from_them": 6, "ωB97M-V_charge_on_them_e": -0.38, "ωB97M-V_chemical_potential_less_that_with_no_outer_waters_kJ_per_mol": 3.7}]}, {"species": "[Rh(CH₃N₅)(OH)(H₂O)₄]²⁺", "spin": "singlet", "spins_tried": ["singlet"], "coordination_number": 6, "shape": "octahedral", "opposite_each_other": ["H₂O and H₂O", "H₂O and OH", "H₂O and ring N (like atom 1) of CH₃N₅"], "bonds_to_the_centre": [{"donor": "ring N (like atom 1) of CH₃N₅", "B3LYP-D4_lengths_Å": [2.003], "ωB97M-V_bond_orders": [0.48]}, {"donor": "OH", "B3LYP-D4_lengths_Å": [1.98], "ωB97M-V_bond_orders": [0.57]}, {"donor": "H₂O", "B3LYP-D4_lengths_Å": [2.052, 2.053, 2.086, 2.121], "ωB97M-V_bond_orders": [0.35, 0.35, 0.28, 0.26]}], "ωB97M-V_charges_e": {"Rh": 1.35, "CH₃N₅": 0.3, "H₂O, on average": 0.21, "OH": -0.49}, "the_ligands'_movable_protons_are_on": {"ring N (like atom 1)": 1}, "most_positive_proton": {"on": "O", "ωB97M-V_charge_e": 0.451, "B3LYP-D4_bond_length_Å": 0.975}, "ωB97M-V_levels_eV": {"highest filled": -9.691, "lowest empty": -0.113}, "ωB97M-V_dipole_D": 7.27, "ωB97M-V_SMD_solvation_energy_kJ_per_mol": -885.7, "CCSD_T1_diagnostic": 0.0177, "B3LYP-D4_zero_point_energy_kJ_per_mol": 481.0, "symmetry_number": 1, "searched": {"relaxations by the learned potential": 220, "constitutions ranked by DFT": 20, "forms that DFT began to relax": 9}, "B3LYP-D4_harmonic_wavenumbers_cm⁻¹": "96i 4 69 137 143 156 160 172 178 183 193 199 216 231 237 240 276 297 314 335 401 419 450 457 466 558 584 630 656 659 668 682 724 747 771 775 785 816 840 992 1044 1074 1087 1162 1204 1362 1469 1500 1528 1584 1586 1587 1607 1715 3230 3574 3629 3635 3692 3697 3700 3761 3763 3764 3766 3773", "B3LYP-D4_atoms_Å": "Rh 0.000 0.000 0.000; N 2.845 -1.718 -1.029; C 1.675 -2.035 -1.558; N 0.480 -1.487 -1.253; N -0.463 -2.077 -2.018; N 0.069 -2.954 -2.771; N 1.394 -2.953 -2.509; H 2.820 -1.003 -0.282; H 3.692 -2.200 -1.311; O 0.551 1.347 -1.448; O -0.559 1.507 1.330; O -0.558 -1.384 1.408; O 1.843 0.142 0.709; O -1.958 -0.018 -0.815; H 0.138 -2.037 1.609; H -2.650 -0.106 -0.137; H 1.832 -0.169 1.629; H 1.319 1.878 -1.170; H 0.223 1.951 1.707; H 2.033 -3.582 -2.999; H -2.052 -0.798 -1.399; H -1.094 2.212 0.922; H -0.786 -0.972 2.262; H -0.154 1.984 -1.667", "its_clusters_with_outer_waters": [{"hydrogen_bonds_given_to_the_outer_waters": 11, "hydrogen_bonds_taken_from_them": 3, "ωB97M-V_charge_on_them_e": 0.65, "B3LYP-D4_bonds_to_the_centre_Å": {"ring N (like atom 1) of CH₃N₅": [2.009], "OH": [2.009], "H₂O": [2.046, 2.058, 2.097, 2.099]}, "ωB97M-V_chemical_potential_less_that_with_no_outer_waters_kJ_per_mol": -52.4}], "the_first_cluster's_B3LYP-D4_atoms_Å": "Rh 0.000 0.000 0.000; N 2.871 -1.351 -1.342; C 1.702 -1.899 -1.661; N 0.484 -1.520 -1.221; N -0.428 -2.338 -1.789; N 0.152 -3.180 -2.553; N 1.474 -2.932 -2.498; H 2.847 -0.751 -0.507; H 3.740 -1.803 -1.645; O 0.893 1.284 -1.320; O -0.549 1.540 1.313; O -0.870 -1.388 1.246; O 1.779 -0.119 0.926; O -1.807 0.307 -1.024; H -0.153 -1.891 1.731; H -2.213 1.169 -0.757; H 1.766 -0.877 1.538; H 1.232 2.128 -0.913; H 0.249 2.021 1.654; H 2.182 -3.504 -3.034; H -2.469 -0.426 -0.922; H -1.177 2.179 0.860; H -1.385 -0.941 1.968; H 0.287 1.578 -2.063; O 1.924 2.245 2.016; H 2.023 1.289 1.705; H 2.246 2.298 2.927; O -2.311 2.809 -0.127; H -1.840 3.510 -0.636; H -3.115 3.216 0.277; O 1.736 3.617 -0.289; H 1.917 3.304 0.631; H 2.585 3.927 -0.642; O 5.284 -2.725 -2.362; H 5.895 -2.178 -2.882; H 5.848 -3.192 -1.726; O 1.138 -2.359 2.662; H 0.846 -1.994 3.538; H 1.308 -3.303 2.797; O 0.085 -1.139 4.844; H -0.616 -0.627 4.379; H 0.653 -0.472 5.260; O -4.557 3.916 0.980; H -4.472 4.085 1.932; H -5.334 3.339 0.905; O -3.178 -1.977 -1.064; H -2.291 -2.318 -1.319; H -3.365 -2.377 -0.201; O -0.587 2.336 -3.249; H -1.473 1.943 -3.274; H -0.697 3.186 -2.763; O -1.842 0.098 3.260; H -1.495 0.849 2.729; H -2.759 0.315 3.485; O -0.614 4.459 -1.494; H -0.683 5.415 -1.641; H 0.236 4.309 -1.019; O 3.472 -4.308 -3.722; H 4.217 -3.793 -3.330; H 3.546 -4.181 -4.680"}], "run_times": ["a search by a learned potential (OrbMol-v2, with a cheap continuum), with single points by B3LYP-D4 in C-PCM water in PySCF, 3 runs (3 to 19 atoms): 18 to 146 s each on 8 vCPUs (AMD EPYC).", "relaxation of the likeliest forms by B3LYP-D4 in C-PCM water, in PySCF, 3 runs (19 to 24 atoms): 109 to 943 s each on 8 vCPUs (AMD EPYC, Intel Xeon).", "a search by a learned potential (OrbMol-v2, with a cheap continuum), with single points and forces by B3LYP-D4 in C-PCM water in PySCF (19 atoms): 122 s on 8 vCPUs (AMD EPYC).", "relaxation of the likeliest forms by B3LYP-D4 in C-PCM water, in PySCF, 2 runs (3 to 8 atoms): 17 to 67 s each on 4 vCPUs (AMD EPYC).", "vibrations by B3LYP-D4 in C-PCM water, in PySCF, 2 runs (3 to 8 atoms): 5 to 66 s each on 4 vCPUs (AMD EPYC).", "def2-TZVPD single points in PySCF, in four functionals in SMD water, and in ωB97M-V also in C-PCM and a vacuum, 10 runs (3 to 24 atoms): 11 to 1,534 s each on 4 vCPUs (AMD EPYC, Intel Xeon).", "vibrations by B3LYP-D4 in C-PCM water, in PySCF, 2 runs (19 to 24 atoms): 204 to 824 s each on 16 vCPUs (AMD EPYC).", "a search of outer waters by a learned potential (OrbMol-v2, with a cheap continuum), 7 runs (44 to 60 atoms): 498 to 1,033 s each on 32 vCPUs (AMD EPYC, Intel Xeon).", "relaxation with outer waters by B3LYP-D4 in C-PCM water, in PySCF, 7 runs (44 to 60 atoms): 413 to 1,099 s each on 16 vCPUs (AMD EPYC, Intel Xeon).", "vibrations with outer waters by B3LYP-D4 in C-PCM water, in PySCF, 12 runs (44 to 60 atoms): 1,327 to 2,465 s each on 32 vCPUs (AMD EPYC, Intel Xeon).", "def2-TZVPD single points in PySCF, in three functionals in SMD water, 6 runs (44 to 55 atoms): 691 to 1,508 s each on 16 vCPUs (AMD EPYC, Intel Xeon).", "a search by a learned potential (OrbMol-v2, with a cheap continuum), with single points and forces by B3LYP-D4 in C-PCM water in PySCF (27 atoms): 569 s on 16 vCPUs (AMD EPYC).", "def2-TZVPD single points in PySCF, in three functionals in SMD water (60 atoms): 1,100 s on 32 vCPUs (AMD EPYC)."]}